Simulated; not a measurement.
{"formula": "LaAg3Ga2", "space_group": "Cmmm", "property": "relaxed structure and formation energy", "method": {"name": "r²SCAN", "program": "dft", "known_error": "On alloys and other crystals with few anions or none in our tests, it missed measured formation enthalpies by 0.05 eV per atom and volumes by 1.5% on average. Its competing phases and elements may have used any of our builds. Put on one zero, their energies agreed within 0.13 meV per atom in nine of ten, but about one magnetic run in fifty ended in another state."}, "notes": ["A learned potential took the relaxation's first steps, and DFT finished it. No distortion of lower symmetry was looked for, except any that an order of spins or orbitals brings, so the crystal may be unstable against one.", "The hull is built from a list of measured and predicted phases of these elements, in the same method. Most of those were relaxed by a learned potential and then loosely by DFT, which in a few left the potential's cell as it was.", "In our tests the cohesive energies of 22 transition metals missed by 0.4 eV per atom on average, and a compound carries its elements' errors in proportion.", "The states at the Fermi level are averaged over about 0.1 eV.", "A label such as Ag1 counts that element's sites, in the structure's order.", "The formation energy is relative to double hcp La, fcc Ag and α-Ga.", "Our list of phases has no other structure of this formula, so none was compared."], "structure": {"cell": {"a": 5.481, "b": 9.727, "c": 4.521}, "sites": [["La", "2a", 0, 0, 0], ["Ag", "2c", 0.5, 0, 0.5], ["Ag", "4i", 0, 0.3256, 0], ["Ga", "4f", 0.25, 0.25, 0.5]], "relaxed_in": "r²SCAN", "before_relaxation": {"source": "a guess, made by putting other elements into another crystal's structure, and relaxing or resizing it with learned potentials", "space_group": "Cmmm", "cell": {"a": 5.467, "b": 9.703, "c": 4.473}, "sites": [["La", "2a", 0, 0, 0], ["Ag", "2c", 0.5, 0, 0.5], ["Ag", "4i", 0, 0.3272, 0], ["Ga", "4f", 0.25, 0.25, 0.5]]}}, "values": {"formation_energy_eV_per_atom": -0.333, "energy_above_hull_meV_per_atom": 77, "cohesive_energy_eV_per_atom": 3.37, "band_gap_eV": 0.0, "states_at_fermi_level_per_eV_per_atom": 0.39, "unenhanced_sommerfeld_coefficient_mJ_per_K2_per_mol_of_atoms": 0.91, "density_g_per_cm3": 8.29, "volume_Å3_per_atom": 20.09, "magnetic_order": "none", "dimensions_of_bonding": 3, "is_polar": false, "nearest_neighbours_Å": {"Ag–Ga": 2.74, "Ga–Ga": 2.74, "La–Ag": 3.17}, "neighbours": {"La": "10 Ag (2 at 3.17, 4 at 3.22 and 4 at 3.55 Å) and 8 Ga at 3.59 Å", "Ag1": "4 Ga at 2.79 Å, 4 Ag at 2.83 Å and 4 La at 3.55 Å [distorted icosahedron]", "Ag2": "4 Ga at 2.74 Å, 5 Ag (2 at 2.83, 2 at 3.11 and 1 at 3.39 Å) and 3 La (1 at 3.17 and 2 at 3.22 Å)", "Ga": "2 Ga at 2.74 Å, 6 Ag (4 at 2.74 and 2 at 2.79 Å) and 4 La at 3.59 Å [icosahedron]"}, "lowest_mixture_of_other_formulas": [{"formula": "LaGa2", "space_group": "P6/mmm", "share_of_atoms": 0.5, "formation_energy_eV_per_atom": -0.819, "structure_is_from": "the Materials Project"}, {"formula": "Ag", "share_of_atoms": 0.5}], "energy_above_that_mixture_meV_per_atom": 77}, "notes_on_the_results": {"notes": ["The relaxed crystal is itself among the listed phases, one built by analogy with a form of LaAg₃Al₂.", "No lower state came from starting with parallel or opposed spins."]}, "run_times": {"relaxation_and_ground_state": ["The learned potential PET-MAD, first guess at the structure, which DFT may not use (6 atoms): 13 s on 4 vCPUs (AMD EPYC).", "r²SCAN single point, 8 runs: from 6 s (6 atoms, 256 k-points, light settings) to 22 s (12 atoms, 128 k-points, spin-polarised, light settings) on 4 vCPUs (AMD EPYC), summing to 1.8 min.", "r²SCAN single point, 2 runs (12 atoms, 128 k-points, spin-polarised, light settings): 11 s each on 16 vCPUs (AMD EPYC).", "r²SCAN relaxation (6 atoms, 336 k-points, 6 steps): 19 s on 4 vCPUs (AMD EPYC).", "r²SCAN relaxation (6 atoms, 768 k-points, 4 steps): 10 s on 16 vCPUs (AMD EPYC).", "r²SCAN single point with band energies (6 atoms, 360 k-points, bands at 311 k-points): 9 s on 16 vCPUs (AMD EPYC).", "Together these used 20 vCPU-minutes."]}}